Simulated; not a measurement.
{"formula": "BaBi2Nb2O9", "space_group": "I4/mmm", "property": "surface energy and band edges", "of": {"face": "(1 1 6)", "termination": "O (out of BaO9), with Nb at 1.04 Å, Bi at 1.80 Å, BaO8 (out of BaO9) at 2.28 Å and Bi at 2.76 Å beneath it as cut"}, "method": {"name": "r²SCAN on a slab", "program": "dft"}, "notes": ["The cut isn't flat, but goes round some atoms.", "The cut breaks 7.2 Ba–O (2.79 to 2.83 Å), 4.8 Bi–O (2.31 Å) and 4.8 Nb–O (1.98 Å) bonds per nm², besides 9.6 Bi–O (2.93 Å) contacts, for the two new faces together.", "The slab is bare and stoichiometric. A learned potential (PET-OMat) chose its cut and starting positions, from which r²SCAN relaxed it, with its middle held.", "The values leave out spin–orbit coupling.", "The remaining notes are on the crystal's structure and ground state.", "The gap in r²SCAN is typically 20 to 30% too narrow, by our tests."], "caution": "Some of these results are doubtful; see the notes after them.", "values": {"surface_energy_J_per_m2": null, "ionisation_energy_eV": null, "electron_affinity_eV": null}, "structure": {"cell": {"a": 3.943, "c": 24.663}, "sites": [["Ba", "2a", 0, 0, 0], ["Bi", "4e", 0, 0, 0.2012], ["Nb", "4e", 0, 0, 0.4105], ["O", "2b", 0, 0, 0.5], ["O", "4d", 0, 0.5, 0.25], ["O", "4e", 0, 0, 0.3351], ["O", "8g", 0, 0.5, 0.0822]], "relaxed_in": "r²SCAN", "starting_structure": "a calculated one from the Open Quantum Materials Database", "slab": {"atoms": 112, "thickness_A": 18.5, "surface_cell": {"a": 5.58, "b": 14.9, "gamma": 90.0}}}, "ground_state": {"method": "r²SCAN", "program": "dft", "energy_above_hull_meV_per_atom": 21, "magnetic_order": "none"}, "notes_on_the_results": {"notes": ["More than 3.5 Å below the face, neighbouring atoms move 0.7 Å against each other as the slab relaxes, so it may no longer be a piece of this crystal. So its figures are unreliable, and none is given as a value.", "The remaining notes are on the crystal's structure and ground state.", "The crystal lies 21 meV per atom above another structure of this formula, one from the Materials Project in space group Cmc2_1."], "on_the_method": {"known_error": "None applies, since it gives no value."}}, "run_times": {"this_property": ["The learned potential PET-OMat, first guess at the structure, which DFT may not use (14 atoms): 7 s on 4 vCPUs (AMD EPYC).", "The learned potential PET-OMat, screening and relaxations of candidate slabs, 4 runs (at most 128 atoms): from 99 s (1 face) to 16 min (13 faces) on 16 vCPUs, summing to 23 min.", "r²SCAN single point, 13 runs: from 52 s (14 atoms, 1,200 k-points) to 11 min (126 atoms, 42 k-points, cell with vacuum) on 16 vCPUs (Intel Xeon), summing to 48 min.", "r²SCAN single point, 4 runs: from 16 s (14 atoms, 72 k-points) to 49 s (56 atoms, 3 k-points, cell with vacuum) on 4 vCPUs (Intel Xeon), summing to 2.0 min.", "r²SCAN relaxation in a fixed cell, 7 runs (cell with vacuum): from 56 s (56 atoms, 6 k-points, 8 steps) to 7.6 min (126 atoms, 20 k-points, 10 steps) on 16 vCPUs (Intel Xeon), summing to 24 min.", "r²SCAN single point with band energies, 3 runs (cell with vacuum): from 3.2 min (112 atoms, 8 k-points, bands at 18 k-points) to 6.5 min (126 atoms, 42 k-points, bands at 15 k-points) on 16 vCPUs (Intel Xeon), summing to 14 min.", "r²SCAN single point with band energies (14 atoms, 49 k-points, bands at 1 k-point): 8 s on 4 vCPUs (Intel Xeon).", "HSE06 single point with band energies (14 atoms, 49 k-points, bands at 2 k-points): 27 s on 16 vCPUs (Intel Xeon).", "HSE06 single point, 2 runs (cell with vacuum): 1.9 min (56 atoms, 3 k-points) and 16 min (84 atoms, 6 k-points) on 16 vCPUs (Intel Xeon).", "Together these used 34 vCPU-hours.", "These runs were for 5 cuts of its faces together."]}}